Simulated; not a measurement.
{"formula": "Ca3BN3", "space_group": "P4/mmm", "property": "point defect", "of": {"defect": "N vacancy", "site": ["N", "1c", 0.5, 0.5, 0]}, "method": {"name": "DD-RSH-CAM supercell at one k-point, with the atoms held where r²SCAN left them after a search in PBEsol, and corrected for its size", "program": "VASP 6.6.1, with our DFT code for the band gap and the permittivities, and pydefect 0.10.1 for the correction", "known_error": "Seven anion vacancies' levels were 0.2 eV from measured ones on average."}, "notes": ["A shallow level's depth isn't the hybrid's own, since the model takes its mass and permittivity from the study in r²SCAN."], "caution": "Some of these results are doubtful; see the notes after them.", "structure": {"cell": {"a": 3.548, "c": 8.108}, "sites": [["Ca", "1a", 0, 0, 0], ["Ca", "2h", 0.5, 0.5, 0.2771], ["B", "1b", 0, 0, 0.5], ["N", "1c", 0.5, 0.5, 0], ["N", "2g", 0, 0, 0.334]], "relaxed_in": "r²SCAN", "starting_structure": "a measured one from the Crystallography Open Database"}, "values": {"host_band_gap_eV": 1.76, "stable_charges": [2, 1, 0], "further_charges_may_be_stable": true, "transition_levels": [{"charges": "+2/+1", "above_valence_band_eV": 1.15, "below_conduction_band_eV": 0.61}, {"charges": "+1/0", "above_valence_band_eV": 1.74, "below_conduction_band_eV": 0.02, "kind": "shallow donor"}]}, "ground_state": {"method": "r²SCAN", "program": "our DFT code", "energy_above_hull_meV_per_atom": 0, "magnetic_order": "none"}, "notes_on_the_results": {"notes": ["Charges from +3 to +1 were calculated, in a supercell of 56 atoms whose images lie 10.0 Å apart. There, at one mean-value k-point, away from Γ, VASP relaxed six defect structures with PBEsol, and then, with r²SCAN, the best at each charge that the defect held. A relaxation stops, often at its first step in the second functional, once it is predicted to gain under 4 meV more in the first or 8 meV in the second, and that gain is counted. One that runs out of steps may have up to 50 meV left. The size correction (after Kumagai and Oba) uses a static permittivity of 14.7 to 16.2 by axis. Of two sites it is on the one that is lowest at a charge of +3, by 2.20 eV in PBEsol. Its other charges were started only there, and on another site its levels may differ.", "VASP then ran DD-RSH-CAM on three of the defect's structures and on the perfect cell, with the atoms held. Those are the states that were stable in r²SCAN or might become so, and the hybrid hasn't tested any other charge. The valence-band top is the perfect cell's highest level, moved by r²SCAN's step from its k-point to the true top, and the gap of 1.8 eV is DD-RSH-CAM's by our DFT code. DD-RSH-CAM's share of exact exchange falls from 100% at short range to 20% at long range, which is the inverse of the crystal's electronic permittivity, and is half way between at 0.4 Å.", "As the Fermi level rises through the gap, the defect's charge goes from +2 to +1, then 0. (+2/+1) lies 1.15 eV above the valence-band top and 0.61 eV below the conduction-band bottom. (+1/0) is shallow: no supercell had that charge, and a hydrogen-like model with a calculated band mass of 0.4 free-electron masses binds it by roughly 0.022 eV. No negative state was found to be stable in the gap.", "Counting from the valence-band top, the study from r²SCAN's energies, in HSE06's gap of 1.3 eV, has (+2/+1) at 0.88 eV; (+1/0) shallow, about 0.022 eV from the conduction-band bottom by a hydrogen-like model. That puts (+2/+1) 0.45 eV below HSE06's conduction-band bottom.", "At a charge of +2, with one unpaired electron and 63% of the atoms' spin on two Ca and four N, its 6 nearest Ca (at first 2.25 to 2.51 Å away) move about 0.15 Å outwards. At a charge of +1, its 6 nearest Ca (at first 2.25 to 2.51 Å away) move about 0.1 Å outwards.", "No run was made at a charge of 0, so a deeper state there isn't ruled out. No run was made at a negative charge, since the search stops where PBEsol shows no level of the defect's own for more electrons, so such a state isn't ruled out.", "The remaining notes are on the crystal's structure and ground state.", "At its size, the gap in r²SCAN is typically 20 to 40% too narrow, by our tests, and can be under half the real one."]}, "run_times": {"this_property": ["Our DFT code, r²SCAN DFPT permittivity and Born charges with their ground state (7 atoms, 216 k-points, further k-points of its own for the field's response): 22 s on 4 vCPUs (AMD EPYC).", "Our DFT code, RPA@r²SCAN dielectric matrix at one q-point with its ground state (7 atoms, 9 k-points, 916 empty bands, 150 eV screening cutoff): 6 s on 16 vCPUs (AMD EPYC).", "Our DFT code, DD-RSH-CAM single point (7 atoms, 144 k-points): 13 s on 16 vCPUs (AMD EPYC 9R45).", "Our DFT code, r²SCAN single point (7 atoms, 100 k-points): 6 s on 4 vCPUs (AMD EPYC).", "Our DFT code, HSE06 single point (7 atoms, 144 k-points): 15 s on 16 vCPUs (AMD EPYC).", "Our DFT code, r²SCAN single point with band energies (7 atoms, 216 k-points, bands at 4 k-points): 6 s on 4 vCPUs (AMD EPYC).", "Our DFT code, r²SCAN DFPT Γ-point phonons, permittivity and Born charges with their ground state (7 atoms, 216 k-points, further k-points of its own for the field's response): 26 s on 16 vCPUs (AMD EPYC).", "pydefect, finite-size charge corrections, 12 runs: 2 to 3 s each on 4 vCPUs, summing to 29 s.", "Its runs, timed or not, include those on the perfect crystal, and the semilocal search for the defect's structures."]}}